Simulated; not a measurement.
{"formula": "RbCa2NpO6", "space_group": "R3", "property": "refractive index and optical absorption", "method": {"name": "r²SCAN by independent particles, moved to HSE06's gap, without excitons, local fields, phonons or spin–orbit coupling", "program": "dft", "known_error": "In our tests on 54 crystals with direct gaps over 1.2 eV, it missed the refractive index measured below the gap by 3% on average, while Abbe numbers were about a quarter too high, and absorption near the edge was often only half the measured."}, "notes": ["The onsets share the error of HSE06's gap. In our three tests on gaps that end in an empty f level, HSE06 without spin–orbit coupling lay 0 to 1.1 eV above the measured optical gap.", "Coordinates of k are in the reciprocal axes of the conventional cell.", "The remaining notes are on the crystal's structure and ground state.", "Where empty 5f levels set the gap, that in r²SCAN can be far narrower than a hybrid functional's, and we haven't tested it against measurement.", "With spin–orbit coupling a gap in r²SCAN is usually too narrow, so it needn't be nearer the real one than the gap without."], "caution": "Some of these results are doubtful; see the notes after them.", "structure": {"cell": {"a": 5.948, "c": 16.008}, "sites": [["Rb", "3a", 0, 0, 0], ["Ca", "3a", 0, 0, 0.2146], ["Ca", "3a", 0, 0, 0.7372], ["Np", "3a", 0, 0, 0.5344], ["O", "9b", 0.0051, 0.3001, 0.4705], ["O", "9b", 0.1139, 0.7332, 0.281]], "relaxed_in": "r²SCAN", "starting_structure": "a calculated one from the Alexandria database"}, "values": {"refractive_index_at_long_wavelengths": 1.93, "electronic_permittivity": 3.71, "refractive_index_at_589_nm": 1.99, "refractive_index_at_589_nm_by_polarisation": {"across c": 1.99, "along c": 1.97}, "birefringence_at_long_wavelengths": 0.022, "birefringence_at_589_nm": 0.025, "abbe_number": 20, "onset_of_direct_absorption_at_1_per_μm_eV": 3.37, "onset_above_band_gap_eV": 0.07, "onset_of_direct_absorption_at_10_per_μm_eV": 4.3, "direct_absorption_at_589_nm_per_μm": 0, "efficiency_of_an_ideal_solar_cell_0.5_μm_thick_by_direct_absorption_percent": 1.6}, "ground_state": {"method": "r²SCAN", "program": "dft", "energy_above_hull_meV_per_atom": 92, "magnetic_order": "none"}, "notes_on_the_results": {"notes": ["Every transition is moved up by 1.69 eV, which makes the least direct gap 3.31 eV, as in HSE06. That is also its band gap, to within 0.02 eV.", "The transition across r²SCAN's least direct gap, at the zone-boundary point k = (0, 0, 1.5), is forbidden or nearly so: its Kane energy 2|p|²/m is under 0.01 eV. No transition at that point up to 3.0 eV higher has a mean Kane energy of 1 eV.", "The polarisations' onsets lie close together: their spread, from where one reaches 1 per μm to where all do, is 0.02 eV.", "Up to 10 eV, the mean ε₂, smoothed by 0.1 eV, has 5 peaks, of which the lowest in energy and the most prominent are 0.31 at 3.5 eV, 5.4 at 4.7 eV, 6.8 at 7.1 eV and 7.8 at 8.5 eV.", "The shift exceeds the gap that it corrects, so the strength of the absorption near the edge is uncertain. With an empty 5f shell, the real absorption can begin far under HSE06's gap. UO₃'s begins about 1 eV under it (Wei et al., Chem. Sci. 16, 6744, 2025), and uranyl salts absorb from 2.5 eV (Skrodzki et al., Sci. Rep. 8, 11629, 2018), though our HSE06 gives UO₂F₂ a gap of 5.0 eV. If p, d or f levels of Np form a band edge, spin–orbit coupling mixes them, which can brighten a weak or forbidden transition, though not one that parity forbids. r²SCAN misplaces the f levels of Np, so the transitions from or to them are unreliable.", "Spin–orbit coupling, which is left out, narrows the least direct gap by 0.35 eV, and may move the onsets by as much. A solar cell's efficiency could be far from this one."]}, "run_times": {"this_property": ["HSE06 single point (10 atoms, 4×4×4 k-mesh): 38 s on 16 vCPUs (Intel Xeon).", "r²SCAN single point with independent-particle optics, 2 runs (10 atoms, 100 k-points): 32 s (1 k-point for the optics, 38 empty bands) and 3.1 min (56 empty bands, k·p interpolation between the k-points) on 4 vCPUs (Intel Xeon).", "Together these used 25 vCPU-minutes."]}}